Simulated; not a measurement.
{"layers_of": "I", "formula": "I", "series": "Only the coverage changes.", "face": "Mo₃Si(110)", "about": "Part of a network of reactions for the thermal atomic layer deposition of Mo3Si on itself. The slab was cut from the crystal at rev-vdW-DF2's lattice (a = 4.891 Å), and is 6.7 Å thick, with its lowest 44% of atoms held and Si outermost. In rev-vdW-DF2 it had the lowest surface energy of 15 endings of 5 low-index faces that aren't polar, each in its smallest cell, at chemical potentials midway between those of the film's equilibria with its two neighbouring solids. In rev-vdW-DF2's tests of this slab with Cl, CO and an adatom, a finer k-mesh than the energies' moved an energy of adsorption by up to 0.008 eV (0.5%), a wider cell (where the site was the same) by 0.005 eV (0.3%), and more held layers by 0.05 eV (3.1%), where the percentages are of those energies' mean size.", "method": "Plane-wave PAW DFT in our DFT code. rev-vdW-DF2 made the structures and vibrations, from starts that learned potentials proposed, and r²SCAN+rVV10, optB88-vdW and RPBE are single points on those structures. optB88-vdW is close kin to rev-vdW-DF2, so their agreement shows little. RPBE has no dispersion, so it binds large fragments too weakly, to the slab and to each other. A star marks what is adsorbed. Energies are electronic, with no zero-point energy unless they say so. PET-MAD ran with D3 dispersion. The slab is Mo48Si24, with its lowest 32 atoms held, in a cell of 1.35 nm² by 22.5 Å, with a dipole correction. Its k-mesh is 2×2 shifted for structures and 3×3 shifted for energies, which are extrapolated from a Gaussian smearing of 0.2 eV. Each energy had a search for lower electronic states. rev-vdW-DF2's also tested for a magnet, and the other methods have spin only where it found one. Each layer is the lowest that was found with every copy whole and touching the slab, and with no atom of the slab over about 1.8 Å from its site. It has to repeat with the cell, so an order that doesn't fit is missed. Copies may not come within bonding distance, of about 1.25 single bonds, except by metal, Si or B atoms, or as bare P. Nothing here tests a layer against breaking up, or against a compound of the film.", "known_errors": ["Against 9 binding energies of H, O and small molecules on Ru, Rh and Ir, derived from measurements, the mean absolute error was 0.33 eV (29% of the mean size) in rev-vdW-DF2, 0.49 (43%) in r²SCAN+rVV10, 0.33 (29%) in optB88-vdW and 0.29 (25%) in RPBE. In rev-vdW-DF2, all of them were too strong. RPBE's error is mostly that of NH₃ and two alkanes, which it binds too weakly or not at all. In rev-vdW-DF2, 7 differences between them of over 0.2 eV (0.61 on average) were 25% off, and 100% had the right sign. So rev-vdW-DF2 missed our pass mark (0.2 eV and 25%, with differences under 50% off and 85% right in sign). Trends between faces are barely tested. No measured case had a halogen, a precursor or a large ligand, or was on Mo or a compound.", "Against the 7 densest layers seen in vacuum on Ru and Rh, the mean absolute error was 0.10 of a layer (17% of the mean size) in rev-vdW-DF2, 0.14 (23%) in r²SCAN+rVV10, 0.10 (17%) in optB88-vdW and 0.08 (14%) in RPBE. Ours end where one more molecule binds by under 30 kT, partly at assumed temperatures, and Cl's and Br's were 56% and 31% too dense in rev-vdW-DF2, though slow sticking may limit the measured ones. Against 2 measured falls of binding with coverage on Ru, the mean absolute error was 0.18 eV (41% of the mean size) in rev-vdW-DF2, 0.15 (34%) in r²SCAN+rVV10, 0.18 (40%) in optB88-vdW and 0.07 (16%) in RPBE. So rev-vdW-DF2 met our pass mark (20% in the layers, and 0.2 eV and 50% in the falls). No measured case was of a large ligand, or on Mo or a compound.", "For 42 random fragments and faces, a search twice as long from another seed differed by 0.010 eV a copy on average over 216 counts (4% of their mean change with coverage), and 0.24 at worst, where no atom of the slab had moved by over 0.8 Å. Where one had, it was 0.037 eV a copy on average over 69 counts (11% of their mean change with coverage), and 0.23 at worst.", "In 54 random cases with no spin in the narrower cells, VASP's r²SCAN+rVV10 gave the changes in a copy's mean energy with coverage within 0.011 eV of this program's on average (2.4% of their mean size), and 0.05 eV at worst."], "search": "At each count the learned potential PET-MAD began 64 to 80 relaxations, of ordered and random arrangements and of changes to the lowest. Another learned potential also ranked the lowest, with short anneals. DFT relaxed up to 4 of each count, and a lower one may exist.", "reaction": "½ I2(g) → I*", "how_to_read": "A further copy's energy is the mean for those added since the row before. Structures have z from the clean slab's highest atom. Only the last listed copy vibrates, with everything else still, and it needn't be a typical one.", "clean_face_in_rev-vdW-DF2": {"sides_Å": [[11.98, 0.0], [-3.99, 11.3]], "repeats_of_its_smallest_cell": 4, "work_function_eV": 4.7, "highest_atoms_Å": "Mo 9.42 0.62 -2.37; Mo 5.43 3.44 -2.37; Mo -2.56 9.09 -2.37; Mo 1.44 6.27 -2.37; Mo 6.55 0.79 -2.37; Mo 2.56 3.61 -2.37; Mo 6.55 9.26 -2.37; Mo -1.44 6.44 -2.37; Mo 3.99 7.77 -1.53; Mo 0.00 10.59 -1.53; Mo 7.99 4.94 -1.53; Mo 0.00 2.12 -1.53; Mo 2.00 9.18 -1.52; Mo 2.00 0.71 -1.53; Mo 5.99 6.35 -1.53; Mo 9.98 3.53 -1.53; Mo 4.45 10.52 -0.58; Mo 4.45 2.05 -0.58; Mo 8.44 7.70 -0.58; Mo 0.45 4.88 -0.58; Mo 7.53 2.18 -0.58; Mo 3.54 5.01 -0.58; Mo 7.53 10.66 -0.58; Mo -0.45 7.83 -0.58; Si 6.04 0.06 0.00; Si 2.04 2.89 0.00; Si 6.04 8.54 0.00; Si -1.95 5.71 0.00; Si 1.95 7.00 0.00; Si -2.04 9.82 0.00; Si 5.94 4.17 0.00; Si 9.94 1.35 0.00"}, "layers": [{"copies": 1, "per_nm²": 0.7, "each_further_copy_eV": {"rev-vdW-DF2": -1.44, "r²SCAN+rVV10": -1.51, "optB88-vdW": -1.45, "RPBE": -1.02, "range": "0.49 eV, 36% of their mean size (0.07 eV without RPBE)", "signs": "agree"}, "in_rev-vdW-DF2": {"copies_by_their_bonds": {"I to 1 Mo and 1 Si": 1}, "bonds_to_the_slab_Å": {"I–Mo": "2.95", "I–Si": "2.71"}, "mean_bader_charge_e": -0.37, "work_function_eV": 4.83, "largest_move_of_a_slab_atom_Å": 0.1, "the_last_copy's_wavenumbers_cm-1": "39 47 106", "structure_Å": "I 7.29 11.77 2.20"}}, {"copies": 2, "per_nm²": 1.5, "each_further_copy_eV": {"rev-vdW-DF2": -1.48, "r²SCAN+rVV10": -1.57, "optB88-vdW": -1.49, "RPBE": -1.04, "range": "0.53 eV, 38% of their mean size (0.09 eV without RPBE)", "signs": "agree"}, "mean_of_all_copies_eV": {"rev-vdW-DF2": -1.46, "r²SCAN+rVV10": -1.54, "optB88-vdW": -1.47, "RPBE": -1.03}, "in_rev-vdW-DF2": {"copies_by_their_bonds": {"I to 1 Mo and 1 Si": 2}, "bonds_to_the_slab_Å": {"I–Mo": "2.93 to 2.97", "I–Si": "2.67 to 2.71"}, "to_the_nearest_other_copy_Å": "4.82", "mean_bader_charge_e": -0.36, "work_function_eV": 4.89, "largest_move_of_a_slab_atom_Å": 0.1, "the_last_copy's_wavenumbers_cm-1": "40 50 107", "structure_Å": "I -0.72 4.80 2.21; I 7.33 7.58 2.20"}}, {"copies": 3, "per_nm²": 2.2, "each_further_copy_eV": {"rev-vdW-DF2": -1.46, "r²SCAN+rVV10": -1.52, "optB88-vdW": -1.46, "RPBE": -0.98, "range": "0.54 eV, 40% of their mean size (0.06 eV without RPBE)", "signs": "agree"}, "mean_of_all_copies_eV": {"rev-vdW-DF2": -1.46, "r²SCAN+rVV10": -1.53, "optB88-vdW": -1.47, "RPBE": -1.02}, "in_rev-vdW-DF2": {"copies_by_their_bonds": {"I to 1 Mo and 1 Si": 3}, "bonds_to_the_slab_Å": {"I–Mo": "2.90 to 2.94", "I–Si": "2.69 to 2.74"}, "to_the_nearest_other_copy_Å": "4.19 to 5.27", "mean_bader_charge_e": -0.35, "work_function_eV": 4.96, "largest_move_of_a_slab_atom_Å": 0.13, "the_last_copy's_wavenumbers_cm-1": "41 51 108", "structure_Å": "I 7.38 7.57 2.19; I 0.65 7.96 2.20; I 11.29 0.46 2.17"}}, {"copies": 4, "per_nm²": 3.0, "each_further_copy_eV": {"rev-vdW-DF2": -1.48, "r²SCAN+rVV10": -1.57, "optB88-vdW": -1.49, "RPBE": -0.99, "range": "0.58 eV, 42% of their mean size (0.09 eV without RPBE)", "signs": "agree"}, "mean_of_all_copies_eV": {"rev-vdW-DF2": -1.47, "r²SCAN+rVV10": -1.54, "optB88-vdW": -1.47, "RPBE": -1.01}, "in_rev-vdW-DF2": {"copies_by_their_bonds": {"I to 1 Mo and 1 Si": 4}, "bonds_to_the_slab_Å": {"I–Mo": "2.90 to 2.96", "I–Si": "2.66 to 2.73"}, "to_the_nearest_other_copy_Å": "4.18 to 5.28", "mean_bader_charge_e": -0.35, "work_function_eV": 4.97, "largest_move_of_a_slab_atom_Å": 0.12, "the_last_copy's_wavenumbers_cm-1": "41 53 107", "structure_Å": "I 7.26 3.27 2.19; I 0.66 7.96 2.20; I 11.24 0.48 2.18; I 7.37 7.60 2.19"}}, {"copies": 5, "per_nm²": 3.7, "each_further_copy_eV": {"rev-vdW-DF2": -1.54, "r²SCAN+rVV10": -1.67, "optB88-vdW": -1.54, "RPBE": -0.98, "range": "0.69 eV, 48% of their mean size (0.13 eV without RPBE)", "signs": "agree"}, "mean_of_all_copies_eV": {"rev-vdW-DF2": -1.48, "r²SCAN+rVV10": -1.57, "optB88-vdW": -1.49, "RPBE": -1.0}, "in_rev-vdW-DF2": {"copies_by_their_bonds": {"I to 1 Mo and 1 Si": 5}, "bonds_to_the_slab_Å": {"I–Mo": "2.90 to 2.95", "I–Si": "2.67 to 2.70"}, "to_the_nearest_other_copy_Å": "4.13 to 4.40", "mean_bader_charge_e": -0.34, "work_function_eV": 4.93, "largest_move_of_a_slab_atom_Å": 0.13, "the_last_copy's_wavenumbers_cm-1": "40 55 109", "structure_Å": "I 11.18 0.45 2.21; I 7.25 3.27 2.19; I 3.25 6.09 2.18; I 3.34 1.95 2.14; I -0.79 8.93 2.19"}}, {"copies": 6, "per_nm²": 4.4, "each_further_copy_eV": {"rev-vdW-DF2": -1.56, "r²SCAN+rVV10": -1.68, "optB88-vdW": -1.57, "RPBE": -0.92, "range": "0.76 eV, 53% of their mean size (0.12 eV without RPBE)", "signs": "agree"}, "mean_of_all_copies_eV": {"rev-vdW-DF2": -1.5, "r²SCAN+rVV10": -1.59, "optB88-vdW": -1.5, "RPBE": -0.99}, "in_rev-vdW-DF2": {"copies_by_their_bonds": {"I to 1 Mo and 1 Si": 6}, "bonds_to_the_slab_Å": {"I–Mo": "2.89 to 2.95", "I–Si": "2.66 to 2.70"}, "to_the_nearest_other_copy_Å": "4.13 to 4.34", "mean_bader_charge_e": -0.34, "work_function_eV": 4.9, "largest_move_of_a_slab_atom_Å": 0.14, "the_last_copy's_wavenumbers_cm-1": "51 57 110", "structure_Å": "I 11.26 0.46 2.16; I 3.18 6.09 2.19; I -0.76 8.91 2.19; I 7.29 7.62 2.14; I 7.22 3.27 2.17; I 3.36 10.43 2.15"}}, {"copies": 7, "per_nm²": 5.2, "each_further_copy_eV": {"rev-vdW-DF2": -1.57, "r²SCAN+rVV10": -1.68, "optB88-vdW": -1.57, "RPBE": -0.92, "range": "0.76 eV, 53% of their mean size (0.11 eV without RPBE)", "signs": "agree"}, "mean_of_all_copies_eV": {"rev-vdW-DF2": -1.51, "r²SCAN+rVV10": -1.6, "optB88-vdW": -1.51, "RPBE": -0.98}, "in_rev-vdW-DF2": {"copies_by_their_bonds": {"I to 1 Mo and 1 Si": 7}, "bonds_to_the_slab_Å": {"I–Mo": "2.89 to 2.94", "I–Si": "2.66 to 2.70"}, "to_the_nearest_other_copy_Å": "4.12 to 4.13", "mean_bader_charge_e": -0.33, "work_function_eV": 4.86, "largest_move_of_a_slab_atom_Å": 0.13, "the_last_copy's_wavenumbers_cm-1": "49 58 109", "structure_Å": "I 7.31 7.63 2.15; I 3.36 10.43 2.15; I 7.19 3.25 2.17; I -0.74 8.92 2.16; I 7.26 11.75 2.15; I -0.69 4.80 2.14; I 3.22 6.09 2.18"}}, {"copies": 8, "per_nm²": 5.9, "each_further_copy_eV": {"rev-vdW-DF2": -1.64, "r²SCAN+rVV10": -1.77, "optB88-vdW": -1.64, "RPBE": -0.98, "range": "0.79 eV, 52% of their mean size (0.13 eV without RPBE)", "signs": "agree"}, "mean_of_all_copies_eV": {"rev-vdW-DF2": -1.52, "r²SCAN+rVV10": -1.62, "optB88-vdW": -1.53, "RPBE": -0.98}, "in_rev-vdW-DF2": {"copies_by_their_bonds": {"I to 1 Mo and 1 Si": 8}, "bonds_to_the_slab_Å": {"I–Mo": "2.91 to 2.92", "I–Si": "2.67"}, "to_the_nearest_other_copy_Å": "4.12", "mean_bader_charge_e": -0.33, "work_function_eV": 4.83, "largest_move_of_a_slab_atom_Å": 0.13, "the_last_copy's_wavenumbers_cm-1": "51 59 110", "structure_Å": "I 7.31 7.62 2.15; I 3.32 10.45 2.15; I 7.23 3.27 2.15; I -0.76 8.92 2.15; I 11.22 0.45 2.15; I -0.67 4.80 2.15; I 3.24 6.10 2.15; I 3.32 1.98 2.15"}}, {"copies": 9, "per_nm²": 6.7, "each_further_copy_eV": {"rev-vdW-DF2": -0.19, "r²SCAN+rVV10": -0.18, "optB88-vdW": -0.17, "RPBE": 0.55, "range": "0.74 eV, 272% of their mean size (0.02 eV without RPBE)", "signs": "differ, but only by RPBE's"}, "mean_of_all_copies_eV": {"rev-vdW-DF2": -1.37, "r²SCAN+rVV10": -1.46, "optB88-vdW": -1.38, "RPBE": -0.81}, "in_rev-vdW-DF2": {"copies_by_their_bonds": {"I to 1 Mo and 1 Si": 7, "I to 1 Mo": 1, "I to 1 Si": 1}, "bonds_to_the_slab_Å": {"I–Mo": "2.78 to 2.92", "I–Si": "2.56 to 2.73"}, "to_the_nearest_other_copy_Å": "3.38 to 4.04", "mean_bader_charge_e": -0.32, "work_function_eV": 4.97, "largest_move_of_a_slab_atom_Å": 0.24, "the_last_copy_is_bonded": "I to 1 Mo and 1 Si", "the_last_copy's_wavenumbers_cm-1": "57 81 122", "structure_Å": "I 3.22 10.40 2.12; I 7.24 7.42 2.10; I 3.49 2.08 2.16; I -0.19 8.45 2.29; I 3.25 6.11 2.13; I 10.10 1.49 2.90; I -3.28 10.81 1.99; I 7.22 3.32 2.06; I -0.60 4.82 2.08"}}, {"copies": 10, "per_nm²": 7.4, "each_further_copy_eV": {"rev-vdW-DF2": -0.44, "r²SCAN+rVV10": -0.44, "optB88-vdW": -0.44, "RPBE": 0.31, "range": "0.75 eV, 184% of their mean size (0.00 eV without RPBE)", "signs": "differ, but only by RPBE's"}, "mean_of_all_copies_eV": {"rev-vdW-DF2": -1.28, "r²SCAN+rVV10": -1.36, "optB88-vdW": -1.28, "RPBE": -0.7}, "in_rev-vdW-DF2": {"copies_by_their_bonds": {"I to 1 Mo and 1 Si": 6, "I to 1 Si": 2, "I to 1 Mo": 2}, "bonds_to_the_slab_Å": {"I–Mo": "2.73 to 2.91", "I–Si": "2.54 to 2.72"}, "to_the_nearest_other_copy_Å": "3.43 to 3.77", "mean_bader_charge_e": -0.3, "work_function_eV": 5.05, "largest_move_of_a_slab_atom_Å": 0.24, "the_last_copy_is_bonded": "I to 1 Si", "the_last_copy's_wavenumbers_cm-1": "62 82 89", "structure_Å": "I 7.21 3.40 2.05; I 10.01 1.50 2.90; I 3.21 5.96 2.13; I -3.34 10.78 2.00; I 8.09 7.12 2.27; I -0.56 4.71 2.06; I 4.82 9.36 2.03; I -0.25 8.25 2.27; I 3.36 2.11 2.07; I 5.91 -0.18 2.83"}}], "denser_layers": "With 11 copies PET-MAD's relaxations left no such layer: two copies came within bonding distance (32 starts). DFT didn't try that count. So the last row is where the search ended, and a real layer may saturate before or after it.", "unevenness": "In rev-vdW-DF2 these counts lie above patches of a thinner and a denser layer: 3 (0.18 eV a cell), 4 (0.22 eV a cell), 5 (0.20 eV a cell). Either the copies gather into islands, or the cell or the search missed a lower arrangement.", "whether_the_methods_agree_on_further_copies": {"margin_eV": 0.05, "on_each_member's_sign": {"agree": 8, "disagree": 2}, "on_each_pair's_order": {"agree": 19, "disagree": 10, "too_close_to_tell": 16}}, "run_times": ["a search for a fragment's layers with the learned potential PET-MAD (84 atoms): 1,198 s on 16 vCPUs (AMD EPYC).", "anneals by molecular dynamics, and relaxations with a learned potential, and not DFT, 10 runs (73 to 82 atoms): 25 to 142 s each on one shared H100.", "relaxations with a learned potential, and not DFT, 10 runs (73 to 82 atoms): 1 to 2 s each on one shared H100.", "rev-vdW-DF2 relaxation of a slab in our DFT code, 41 runs (72 to 82 atoms): 31 to 131 s each on 16 vCPUs (AMD EPYC, Intel Xeon).", "rev-vdW-DF2 single point on a slab in our DFT code, with a search for lower electronic states, 12 runs (72 to 82 atoms): 19 to 509 s each on 16 vCPUs (AMD EPYC, Intel Xeon).", "r²SCAN+rVV10 single point on a slab in our DFT code, with a search for lower electronic states, 11 runs (72 to 82 atoms): 95 to 224 s each on 16 vCPUs (AMD EPYC).", "optB88-vdW single point on a slab in our DFT code, with a search for lower electronic states, 11 runs (72 to 82 atoms): 30 to 91 s each on 16 vCPUs (AMD EPYC).", "RPBE single point on a slab in our DFT code, with a search for lower electronic states, 11 runs (72 to 82 atoms): 39 to 66 s each on 16 vCPUs (AMD EPYC).", "rev-vdW-DF2 force constants of an adsorbate by finite differences in our DFT code, 10 runs (73 to 82 atoms): 93 to 143 s each on 16 vCPUs (AMD EPYC)."]}